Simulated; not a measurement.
{"formula": "RbMoF6", "space_group": "Immm", "property": "magnetocrystalline anisotropy and orbital moments", "method": {"name": "r²SCAN with spin–orbit coupling", "program": "dft", "known_error": "Our tests hardly cover such a crystal, and so don't give its error."}, "notes": ["These values belong to the calculated collinear order, which may well not be the real one, and another order would have others.", "With 4d and 5d ions we have set three insulators against measurements, whose sizes are uncertain by a factor of two or three. For SrRu₂O₆ and NaOsO₃ r²SCAN gave the measured easy axis, but a smaller size, by up to about five times, or fifteen with canting left out. For (NH₄)₂ReF₆, with rubidium standing in for its ammonium, it gave about twice the size that a powder's susceptibility suggests, and the other sign.", "The finest k-mesh has 216 points, with a smearing of 0.05 eV.", "An element's sites are numbered as they come in the structure.", "The remaining notes are on the crystal's structure and ground state.", "The gap in r²SCAN+U may be too narrow, but a U on Mo or W can also open a gap in a crystal that is really a metal.", "r²SCAN+U can choose the wrong magnetic order, or give one to a crystal that really has none.", "A U can give moments to a compound with one d electron that really has none, as it does the metal SrVO₃, and VO₂, whose ions really pair.", "With a U, an order of the d orbitals can distort a crystal far more than it really does."], "caution": "Some of these results are doubtful; see the notes after them.", "values": {"spin_magnetisation_T": 0.06}, "structure": {"cell": {"a": 6.537, "b": 6.775, "c": 9.372}, "sites": [["Rb", "2a", 0, 0, 0], ["Mo", "2c", 0.5, 0.5, 0], ["F", "4i", 0, 0, 0.2964], ["F", "8n", 0.3016, 0.299, 0]], "relaxed_in": "r²SCAN+U (U = 2.7 eV on Mo)", "starting_structure": "a guess, made by putting other elements into another crystal's structure, and relaxing or resizing it with learned potentials"}, "ground_state": {"method": "r²SCAN+U", "program": "dft", "energy_above_hull_meV_per_atom": 33, "magnetic_order": "ferromagnetic", "kind_of_order_is_decided_in_this_method": false}, "notes_on_the_results": {"notes": ["These values may be far off, even in sign, since it is an insulator whose Mo has 1 of one spin's d orbitals, and none of the other's, over 80% full.", "The anisotropy is from self-consistent runs with spin–orbit coupling, since second variation fails for it. In r²SCAN, without the coupling, the spin moments within atomic spheres are Mo 0.52, F1 0.04 μB. This calculation leaves out the U, so its moments and gap differ from the ground state's. Without spin–orbit coupling, and on a rough k-mesh, the gap is about 0.6 eV. With the coupling, the narrowest in the self-consistent runs is 0.56 eV.", "The easiest direction comes out as c. Spins along b cost 0.275 meV per magnetic atom more, and along a, the hardest, 1.308. The barrier between the first two is K = 0.212 MJ/m³. In our tests on insulators semilocal functionals have missed by as much as this K, so which direction is easiest is in some doubt.", "No orbital moments are given, since they come from second variation, which fails for this crystal.", "The anisotropy field 2|K|/M would be 9.5 T and the hardness 9.20, but no field, magnetic hardness or energy product is given as a value where μ₀M is under 0.2 T.", "The anisotropy is for 0 K, and includes the dipolar energy. The anisotropy belongs to the distorted crystal, and can be quite different in space group Fm-3m, with which the relaxation began.", "The remaining notes are on the crystal's structure and ground state.", "The crystal's relaxation began in space group Fm-3m with 8 atoms in the primitive cell, and didn't keep that symmetry.", "The crystal lies 33 meV per atom above another structure of this formula, one built by analogy with a form of RbCrF₆, in space group P-1.", "The magnetic order is undecided, since the lowest states are too close to rank with confidence."]}, "run_times": {"this_property": ["r²SCAN single point with force-theorem magnetic anisotropy, stopped by an error (8 atoms, 48 k-points, spin-polarised): 12 s on 16 vCPUs (Intel Xeon).", "r²SCAN single point, 2 runs (8 atoms, spin-polarised): 21 s (4×4×4 k-mesh) and 24 s (48 k-points) on 4 vCPUs (Intel Xeon).", "pymatgen, Ewald sums of magnetic dipoles: 1 s on 4 vCPUs (AMD EPYC).", "r²SCAN+SOC single point, 3 runs (8 atoms, 4×4×4 k-mesh): 75 to 82 s each on 4 vCPUs (Intel Xeon), summing to 4.0 min.", "r²SCAN+SOC single point, 3 runs (8 atoms, 6×6×6 k-mesh): 36 to 39 s each on 16 vCPUs (Intel Xeon), summing to 1.9 min.", "Together these used 52 vCPU-minutes."]}}